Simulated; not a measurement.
{"formula": "MoGe2", "space_group": "I4/mmm", "property": "electron–phonon coupling and superconductivity", "method": {"name": "Harmonic phonons and their coupling to the electrons by linear response in r²SCAN, without spin–orbit coupling, and then the isotropic Eliashberg equations, with an assumed μ* of 0.13, the conventional value (arXiv:cond-mat/9604124), which we take at the phonons' root mean square energy", "program": "dft", "known_error": "In our tests on 39 superconductors it gave 0.3 to 5.5 times the measured transition temperature, and typically 1.3 times, on 20 its λ was typically 1.5 times the value inferred from experiment, and a few metals that hardly superconduct, or don't, got transitions of up to 12 K."}, "notes": ["The mesh of phonons stands for a supercell 12 Å wide. The electrons' smearing of 0.4 eV, with which the phonons were calculated, can hide a weak charge-density wave. For the sums over the Fermi surface, the phonons and their coupling were interpolated onto a much denser mesh.", "A transition temperature of zero means that none was found down to 0.1 K.", "The remaining notes are on the crystal's structure and ground state.", "A real form can lie above another if it is made at high pressure or temperature. DFT can also misrank two forms, as r²SCAN puts rutile above anatase, and hcp Co above bcc."], "caution": "Some of these results are doubtful; see the notes after them.", "structure": {"cell": {"a": 3.319, "c": 8.192}, "sites": [["Mo", "2a", 0, 0, 0], ["Ge", "4e", 0, 0, 0.3384]], "relaxed_in": "r²SCAN", "starting_structure": "a calculated one from the Materials Project"}, "values": {"electron_phonon_coupling_lambda": 0.11, "lambda_by_the_element_that_moves": {"Mo": 0.05, "Ge": 0.06}, "three_lowest_branches_share_of_lambda_percent": 25, "most_strongly_coupled_share_of_the_zone_that_gives_half_of_lambda_percent": 14, "superconducting_temperature_K": 0.0, "superconducting_temperature_at_other_mu_star_K": {"0.10": 0, "0.16": 0}, "superconducting_temperature_anisotropic_K": 0.0, "sommerfeld_coefficient_with_phonon_enhancement_mJ_per_K2_per_mol_of_formula_units": 0.77, "states_of_both_spins_at_fermi_level_per_eV_per_atom": 0.1, "plasma_energy_eV": 2.2, "root_mean_square_fermi_speed_1e6_m_per_s": 0.52, "coupling_weighted_logarithmic_mean_phonon_energy_meV": 22, "coupling_weighted_root_mean_square_phonon_energy_meV": 25, "lambda_times_mean_square_phonon_energy_meV2": 66, "phonon_energy_below_which_half_of_lambda_lies_meV": 24, "highest_phonon_energy_meV": 36}, "ground_state": {"method": "r²SCAN", "program": "dft", "energy_above_hull_meV_per_atom": 47, "magnetic_order": "none"}, "notes_on_the_results": {"notes": ["The density of states is averaged over much less than 0.1 eV, and a mean over that range differs from it.", "With an eighth of the points on the mesh for the Fermi surface, λ comes out 9% higher. That is usually mostly the coarser mesh's own error, and no error bar. The full mesh's density of states is within 3% of the converged one. The phonons' own mesh wasn't refined. At q = (0.5, 0, 0.5) in the reciprocal axes of the cell that is given, where a distortion would double the primitive cell, the phonons are merely interpolated, so an instability there could be missed.", "The remaining notes are on the crystal's structure and ground state.", "The crystal lies 47 meV per atom above another structure of this formula, a measured one (COD 1528384) in space group Pnma."]}, "run_times": {"this_property": ["r²SCAN single point (3 atoms, 200 k-points): 5 s on 4 vCPUs (AMD EPYC).", "r²SCAN relaxation (3 atoms, 864 k-points, 3 steps): 7 s on 4 vCPUs (AMD EPYC).", "r²SCAN relaxation (3 atoms, 4,608 k-points, 3 steps): 5 s on 16 vCPUs (AMD EPYC).", "r²SCAN DFPT electron–phonon coupling with its ground state, Boltzmann resistivity and Eliashberg equations (3 atoms, 864 k-points, 32-point q-mesh, 16,384-point fine k- and q-mesh): 21 min on 16 vCPUs (AMD EPYC).", "Together these used 5.6 vCPU-hours."]}}